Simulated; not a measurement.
{"formula": "Ba2PdGe2", "space_group": "C2/m", "property": "relaxed structure and formation energy", "method": {"name": "r²SCAN", "program": "dft", "known_error": "On alloys and other crystals with few anions or none in our tests, it missed measured formation enthalpies by 0.05 eV per atom and volumes by 1.5% on average. Its competing phases and elements may have used any of our builds. Put on one zero, their energies agreed within 0.13 meV per atom in nine of ten, but about one magnetic run in fifty ended in another state."}, "notes": ["A learned potential took the relaxation's first steps, and DFT finished it. No distortion of lower symmetry was looked for, except any that an order of spins or orbitals brings, so the crystal may be unstable against one.", "The hull is built from a list of measured and predicted phases of these elements, in the same method. Most of those were relaxed by a learned potential and then loosely by DFT, which in a few left the potential's cell as it was.", "In our tests the cohesive energies of 22 transition metals missed by 0.4 eV per atom on average, and a compound carries its elements' errors in proportion.", "The states at the Fermi level are averaged over about 0.1 eV.", "A label such as Ba1 counts that element's sites, in the structure's order.", "The formation energy is relative to bcc Ba, fcc Pd (ferromagnetic in r²SCAN, unlike the real metal; the moments lower that metal by about 10 meV per Pd atom) and diamond Ge.", "Our list of phases has no other structure of this formula, so none was compared."], "values": {"formation_energy_eV_per_atom": -0.7, "energy_above_hull_meV_per_atom": 81, "cohesive_energy_eV_per_atom": 3.89, "band_gap_eV": 0.0, "states_at_fermi_level_per_eV_per_atom": 0.42, "unenhanced_sommerfeld_coefficient_mJ_per_K2_per_mol_of_atoms": 0.99, "density_g_per_cm3": 6.01, "volume_Å3_per_atom": 29.06, "magnetic_order": "none", "dimensions_of_bonding": 3, "is_polar": false, "nearest_neighbours_Å": {"Ge–Ge": 2.42, "Pd–Ge": 2.63, "Ba–Ge": 3.28}, "neighbours": {"Ba1": "6 Ge at 3.28 to 3.66 Å, 2 Pd at 3.33 Å and 6 Ba at 4.00 to 4.33 Å", "Ba2": "7 Ge at 3.37 to 3.69 Å, 4 Pd (1 at 3.48 and 3 at 3.49 Å) and 3 Ba (2 at 4.26 and 1 at 4.33 Å)", "Pd": "3 Ge (2 at 2.63 and 1 at 2.64 Å) and 6 Ba (2 at 3.33, 1 at 3.48 and 3 at 3.49 Å)", "Ge1": "1 Ge at 2.42 Å, 2 Pd at 2.63 Å and 6 Ba at 3.28 to 3.69 Å", "Ge2": "1 Ge at 2.54 Å, 1 Pd at 2.64 Å (Ge–Ge–Pd 118°) and 7 Ba at 3.34 to 3.66 Å"}, "lowest_mixture_of_other_formulas": [{"formula": "BaPdGe", "space_group": "P2_13", "share_of_atoms": 0.6, "formation_energy_eV_per_atom": -0.822, "structure_is_by_analogy": true}, {"formula": "BaGe", "space_group": "Cmcm", "share_of_atoms": 0.4, "formation_energy_eV_per_atom": -0.719, "structure_is_from": "the Materials Project"}], "energy_above_that_mixture_meV_per_atom": 81}, "structure": {"cell": {"a": 12.124, "b": 4.617, "c": 11.488, "beta": 115.34}, "sites": [["Ba", "4i", 0.107, 0, 0.3952], ["Ba", "4i", 0.2816, 0, 0.8479], ["Pd", "4i", 0.445, 0, 0.1821], ["Ge", "4i", 0.0402, 0, 0.9201], ["Ge", "4i", 0.4071, 0, 0.3917]], "relaxed_in": "r²SCAN", "before_relaxation": {"source": "a calculated one from the Open Quantum Materials Database", "space_group": "C2/m", "cell": {"a": 12.135, "b": 4.668, "c": 11.561, "beta": 115.28}, "sites": [["Ba", "4i", 0.1041, 0, 0.3936], ["Ba", "4i", 0.2841, 0, 0.8462], ["Pd", "4i", 0.4396, 0, 0.1796], ["Ge", "4i", 0.0439, 0, 0.9217], ["Ge", "4i", 0.4038, 0, 0.3919]]}}, "notes_on_the_results": {"notes": ["No moments survive from a start with parallel spins."]}, "run_times": {"relaxation_and_ground_state": ["The learned potential PET-MAD, first guess at the structure, which DFT may not use (10 atoms): 10 s on 4 vCPUs (AMD EPYC).", "r²SCAN single point, 2 runs (10 atoms): 19 s (120 k-points, light settings) and 24 s (36 k-points, spin-polarised) on 4 vCPUs (Intel Xeon).", "r²SCAN single point, 2 runs (10 atoms): 10 s (384 k-points) and 10 s (120 k-points, spin-polarised, light settings) on 16 vCPUs (AMD EPYC).", "r²SCAN relaxation (10 atoms, 128 k-points, 7 steps): 20 s on 16 vCPUs (Intel Xeon).", "r²SCAN single point with band energies (10 atoms, 200 k-points, bands at 241 k-points): 15 s on 16 vCPUs (AMD EPYC).", "Together these used 18 vCPU-minutes."]}}